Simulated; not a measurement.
{"formula": "CeC2", "space_group": "I4/mmm", "property": "relaxed structure and ground state", "method": {"name": "LAK", "program": "VASP 6.6.1", "in_general": "The crystal is relaxed with density functional theory in VASP, a plane-wave PAW code, using LAK, a meta-GGA functional, with spin. DFT starts from a learned potential's guess (PET-MAD or PET-OMat) where that lies near the starting structure, and from the starting structure too where the guess goes far. A few collinear magnetic orders are tried wherever a moment survives, and the relaxation keeps the starting symmetry unless such an order lowers it. All this is at 0 K, for perfectly ordered crystals, without zero-point energy, spin–orbit coupling, a Hubbard U or long-range dispersion forces. VASP gives the energies, forces and stresses, and our own optimiser moves the atoms and the cell, with the stress corrected for the finite cutoff."}, "notes": ["Ce's 4f electrons are in the valence. Functionals often place such levels poorly, and we haven't tested LAK on them."], "structure": {"cell": {"a": 3.922, "c": 6.509}, "sites": [["Ce", "2a", 0, 0, 0], ["C", "4e", 0, 0, 0.4005]], "relaxed_in": "LAK", "starting_structure": "a measured one from the Crystallography Open Database", "before_relaxation": {"space_group": "I4/mmm", "cell": {"a": 3.875, "c": 6.477}, "sites": [["Ce", "2a", 0, 0, 0], ["C", "4e", 0, 0, 0.4011]]}}, "values": {"volume_Å3_per_atom": 16.69, "density_g_per_cm3": 5.44, "formation_energy_eV_per_atom": -0.285, "band_gap_eV": 0.0, "magnetic_order": "antiferromagnetic", "net_spin_moment_μB_per_formula_unit": 0.0, "largest_atomic_spin_moment_μB": 0.92}, "measured": ["Measured at an unlisted temperature: a = 3.875 Å and c = 6.477 Å (Atoji, Journal of Chemical Physics 46, 1891, 1967; COD 1528322). The relaxed volume is 3.0% larger. In the measured cell, the relaxed fractional coordinates put every atom within 0.01 Å of its measured place."], "notes_on_the_results": {"notes": ["Relaxed CeC₂: space group I4/mmm, 3 atoms in the primitive cell, 16.69 Å³ per atom, 5.44 g/cm³", "Neighbours: Ce has 10 C (2 at 2.61 and 8 at 2.85 Å) and 4 Ce at 3.92 Å. C has 1 C at 1.30 Å and 5 Ce (1 at 2.61 and 4 at 2.85 Å).", "Formation energy: −0.285 eV per atom, from fcc Ce (space group Fm-3m, antiferromagnetic in LAK) and graphite (space group P6_3/mmc).", "Magnetism: undecided, since the lowest states are too close to rank with confidence. One has a net moment of 1.1 μB per formula unit, and the results here are for another, which is antiferromagnetic, with no net moment. Spins are opposed in half of the Ce–Ce pairs at 3.92 Å and in half at 4.28 Å. The spins form (100) layers 2.0 Å apart, two up and two down. The moments within atomic spheres, whose radii are about 0.4 of each atom's shortest bond and so grow with it, are Ce ±0.92 μB.", "This is the lowest state found from eight collinear starts. On the structure relaxed from parallel spins, rougher runs with fewer k-points give the states these energies in meV per Ce, by the share of Ce–Ce pairs that are opposed: this order (half at 3.93 Å, half at 4.28 Å and none at 6.52 Å), −1.9; half at 3.93 Å, half at 4.28 Å and all at 6.52 Å, −0.7; all at 3.93 Å, half at 4.28 Å and none at 6.52 Å, 0.0; parallel, 0. With each relaxed and with the full k-points, this state lies 3.4 meV per Ce below parallel spins. The list leaves out further states, from +1.1 up.", "Band gap (LAK): none, so it is a metal. The density of states at the Fermi level, averaged over about 0.1 eV, is 0.43 per eV per atom."]}, "run_times": {"this_calculation": ["VASP, LAK single point, 11 runs (light settings): from 34 s (3 atoms, 432 k-points) to 8.5 min (12 atoms, 108 k-points, spin-polarised) on 4 vCPUs, summing to 45 min.", "VASP, LAK single point, 2 runs (spin-polarised): 21 min (12 atoms, 576 k-points) and 68 min (6 atoms, 1,152 k-points) on 16 vCPUs.", "The learned potential PET-OMat, finite-difference Hessian to precondition DFT's relaxation, 4 runs: from 10 s (3 atoms) to 12 s (6 atoms) on 4 vCPUs (AMD EPYC), summing to 45 s.", "VASP, LAK relaxation (3 atoms, 432 k-points, spin-polarised, 5 steps): 9.2 min on 4 vCPUs (AMD EPYC).", "VASP, LAK relaxation (3 atoms, 2,304 k-points, spin-polarised, 3 steps): 3.6 min on 16 vCPUs (Intel Xeon).", "VASP, LAK relaxation, 2 runs (spin-polarised, 3 steps): 14 min (12 atoms, 576 k-points) and 18 min (6 atoms, 1,152 k-points) on 32 vCPUs.", "VASP, LAK single point with band energies (12 atoms, 576 k-points, bands at 135 k-points, spin-polarised): 38 min on 16 vCPUs (AMD EPYC).", "Together these used 55 vCPU-hours."]}}